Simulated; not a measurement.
{"what": "The passage of one Hf atom through monolayer 1T-HfSe₂ with one Se vacancy in the upper face.", "series": ["Metals through monolayer 1T-HfSe₂ with one Se vacancy in the upper face (the metal changes)", "Hf through openings in monolayer 1T-HfSe₂ (the opening changes)", "Hf through sheets with one chalcogen vacancy in the upper face (the sheet changes)"], "method": "Plane-wave PAW DFT in our DFT code, with a smooth cutoff about 450 eV, Gaussian smearing of 0.01 eV, a dipole correction and a search for lower electronic states at each minimum and top. Structures, and every value that names no other method, are from r²SCAN+rVV10 on Γ alone, at its own lattice constant. The values of HSE06+rVV10, rev-vdW-DF2, RPBE are single points at those structures, and not their own minima or saddles. HSE06's rVV10 has our DFT code's own fitted damping. RPBE has no dispersion. Each value under energies includes the change that r²SCAN+rVV10 gave on a Γ-centred 3×3 k-mesh. The periodic cell is neutral, with one guest, and the sheet free-standing, with no substrate, metal film or field. Energies are static, with no zero-point or thermal terms, and with collinear spin and no spin–orbit coupling.", "search": "The learned potential PET-MAD-S 1.6 proposed the structures: it dropped the atom on up to ten spots of each face (or of one, where they're alike) and put it at 16 random places in the sheet, all within 2.8 Å of the defect's middle, and relaxed 9 ways through, of which 3 had their minima relaxed in DFT. The minima and tops given here were then relaxed in r²SCAN+rVV10, with every atom free and the cell fixed, the tops by a climbing elastic band. The atom was also dropped into the widest channel in r²SCAN+rVV10 itself. The path is the lowest over all those hops, which may be joined through copies by symmetry. Hops that looked far lower than the highest weren't climbed. No path was tried on which the atom stays behind in place of one of the sheet's, so a lower route may exist.", "lab_check": "The barriers are unchecked, as we found no measured one for a metal's passage through a known opening. Against related measurements, mostly on supported sheets or bulk crystals, r²SCAN+rVV10 missed two of our marks. Taking a top under the free atom's energy plus 0.3 eV as passable, it gave 4 of 5 reported outcomes (3 of them inferred with DFT's help), but not the only one that was blocked, Au at bilayer silica. For K on graphene it gave a binding 46% (0.46 eV) stronger, and a height just over 7% lower, than those on graphite, against marks of 25% and 7%. It met our marks on 6 bond lengths in graphene's holes (1.2% off on average; 4 are EXAFS fits of N-doped carbon powders) and on adatoms' sites and magnetism (5 of 6 right, but not Co's site).", "known_errors": "The search can miss a lower path or minimum. A second one, with other random starts and twice the effort, moved 5 of 58 random cases' barriers by over 0.1 eV: one down by 0.4 eV (53%), and four up by 8 to 14%. Another learned potential led DFT to a barrier over 0.1 eV lower in 2 of 27 (by 4 to 5%), and to such a deeper minimum in 1 of 28 (by 7% of its binding). Cells about twice as large moved 10 barriers by 0.05 eV on average (1.5% of their mean, but 45% of the smallest), and their binding energies by up to 7%, though the cases that depend most on the k-mesh weren't among them. In 4 cases VASP, on the same structures, differed by up to 0.02 eV in the barrier (at most 8%) and up to 0.13 eV in the binding energy (29% of that one).", "definitions": "A minimum counts if the guest has pulled none of the sheet's atoms from its place and lies within 3.6 Å of the defect's axis, or else only where no other was found. A landing is the lowest such one that an atom dropped from that side relaxed into, which can lie within the sheet, or at which the proposed paths stopped at over 2.1 Å from the middle on that side, if the way from there has the same top. A barrier is the path's top over that landing, so it leaves out the energy to get away again afterwards. The binding energy is the free atom's and the empty sheet's, less that of the deepest minimum that counts, which needn't lie on the path. A height is over the sheet's middle plane, as that lies about the atom. The solid metal is hcp Hf.", "doubts": ["Some of these results are doubtful; see the notes after them."], "empty_sheet": {"cell": "Hf16Se31", "unstrained_lattice_constant_A": 3.755, "faces_are_alike": false, "widest_straight_channel_radius_to_the_nuclei_A": 2.09, "cell_moment_muB": {"r²SCAN+rVV10": 0.0, "HSE06+rVV10": 0.0, "rev-vdW-DF2": 0.0, "RPBE": 0.0}, "highest_filled_and_lowest_empty_level_from_the_upper_vacuum_eV": {"r²SCAN+rVV10": [-4.99, -4.84], "HSE06+rVV10": [-5.04, -4.71]}, "about": "This is the lowest form that was found from starts near the plain cut. One whose atoms have hopped to other sites could be lower.", "largest_move_as_the_opening_relaxed_A": 0.43}, "free_atom_moment_muB": {"r²SCAN+rVV10": 2.0, "HSE06+rVV10": 2.0, "rev-vdW-DF2": 2.0, "RPBE": 2.0}, "outcome": "A trap lies on the path, out of which the atom has to climb about 1.6 eV in r²SCAN+rVV10, more than the barrier from above.", "energies": {"barrier_from_above_eV": {"r²SCAN+rVV10": 1.79, "HSE06+rVV10": 1.78, "rev-vdW-DF2": 1.47, "RPBE": 1.62}, "barrier_from_below_eV": {"r²SCAN+rVV10": 1.87, "HSE06+rVV10": 1.94, "rev-vdW-DF2": 1.52, "RPBE": 1.66}, "binding_energy_eV": {"r²SCAN+rVV10": 4.89, "HSE06+rVV10": 5.01, "rev-vdW-DF2": 4.8, "RPBE": 4.15}, "top_over_the_free_atom_eV": {"r²SCAN+rVV10": -3.02, "HSE06+rVV10": -3.07, "rev-vdW-DF2": -3.28, "RPBE": -2.49}, "deepest_minimum_over_the_solid_metal_eV": {"r²SCAN+rVV10": 1.8}, "top_over_the_solid_metal_eV": {"r²SCAN+rVV10": 3.67}, "deepest_minimum_over_an_adatom_on_the_perfect_sheet_eV": {"r²SCAN+rVV10": -0.38, "HSE06+rVV10": -0.51, "rev-vdW-DF2": -0.12, "RPBE": -0.15}, "top_over_an_adatom_on_the_perfect_sheet_eV": {"r²SCAN+rVV10": 1.49, "HSE06+rVV10": 1.43, "rev-vdW-DF2": 1.4, "RPBE": 1.51}}, "agreement": {"barrier_from_above": "The 4 functionals span 0.32 eV (18% of r²SCAN+rVV10's value), and agree on the sign.", "binding_energy": "The 4 functionals span 0.86 eV (18% of r²SCAN+rVV10's value), and agree on the sign.", "top_over_the_free_atom": "The 4 functionals span 0.79 eV (26% of r²SCAN+rVV10's value), and agree on the sign."}, "landing_from_above": {"height_A": 2.23, "nearest_neighbours_A": {"Se": [2.57, 2.57], "Hf": [2.93, 2.93, 3.54]}, "guest_hirshfeld_moment_muB": 0.0, "guest_bader_charge_e": 0.75, "largest_move_of_a_sheet_atom_A": 0.55, "cell_moment_muB": {"r²SCAN+rVV10": 0.0, "HSE06+rVV10": 0.0, "rev-vdW-DF2": 0.0, "RPBE": 0.0}, "highest_filled_and_lowest_empty_level_from_the_upper_vacuum_eV": {"r²SCAN+rVV10": [-4.9, -4.53], "HSE06+rVV10": [-5.01, -4.41]}}, "landing_from_below": {"height_A": -2.16, "nearest_neighbours_A": {"Se": [2.5, 2.5, 2.5], "Hf": [3.06, 3.07, 3.07]}, "guest_hirshfeld_moment_muB": 0.0, "guest_bader_charge_e": 1.05, "largest_move_of_a_sheet_atom_A": 0.41, "cell_moment_muB": {"r²SCAN+rVV10": 0.0, "HSE06+rVV10": 0.0, "rev-vdW-DF2": 0.0, "RPBE": 0.0}, "highest_filled_and_lowest_empty_level_from_the_upper_vacuum_eV": {"r²SCAN+rVV10": [-5.3, -4.97], "HSE06+rVV10": [-5.42, -4.87]}}, "top_of_the_path": {"height_A": -1.3, "nearest_neighbours_A": {"Se": [2.52, 2.53, 2.57, 2.63], "Hf": [3.04, 3.06, 3.11]}, "guest_hirshfeld_moment_muB": 0.29, "guest_bader_charge_e": 1.52, "sheet_bonds_opened": ["Hf–Se from 2.62 to 3.58 Å", "Hf–Se from 2.70 to 3.96 Å"], "sheet_bonds_made": ["Hf–Se from 4.37 to 3.06 Å"], "largest_move_of_a_sheet_atom_A": 1.26, "cell_moment_muB": {"r²SCAN+rVV10": 0.0, "HSE06+rVV10": 0.0, "rev-vdW-DF2": 0.0, "RPBE": 0.0}, "about_the_moments": "On the finer k-mesh r²SCAN+rVV10 gives the cell 0.44 μB, so these moments, and the splitting of any levels, come partly from the coarser one.", "highest_filled_and_lowest_empty_level_from_the_upper_vacuum_eV": {"r²SCAN+rVV10": [-4.94, -4.8], "HSE06+rVV10": [-5.0, -4.68]}, "energy_of_bending_the_sheet_alone_eV": 3.38}, "lower_minimum_away_from_the_opening": {"under_the_deepest_that_counts_eV": 0.13, "height_A": -2.44, "from_the_axis_A": 3.81, "nearest_neighbours_A": {"Se": [2.5, 2.52, 2.52], "Hf": [3.0, 3.15, 3.16]}}, "path": {"about": "From above to below, in r²SCAN+rVV10, without the finer mesh. Energies count from the landing from above, and the images' include the smearing's entropy.", "steps": [{"minimum_eV": 0.0, "height_A": 2.23, "nearest_neighbours_A": {"Se": [2.57, 2.57], "Hf": [2.93, 2.93, 3.54]}}, {"hop": "climbed", "top_eV": 1.34, "images_height_A": [2.23, 1.45, 0.75, -0.25, 0.78, -0.59, -1.3, -1.55, -2.44], "images_eV": [0.0, 0.04, 1.26, 1.23, 0.64, 0.88, 1.34, 0.52, -0.42], "images_cell_moment_muB": [0.0, 0.0, 2.0, 2.0, 2.0, 0.0, 0.0, 0.0, 0.0], "its_dips_relaxed": [{"minimum_eV": 0.53, "height_A": 1.1, "nearest_neighbours_A": {"Se": [2.5, 2.52, 2.55, 2.63], "Hf": [2.97, 3.24, 3.54]}}]}, {"minimum_eV": -0.42, "height_A": -2.44, "nearest_neighbours_A": {"Se": [2.5, 2.52, 2.52], "Hf": [3.0, 3.15, 3.16]}}, {"hop": "climbed", "top_eV": 1.22, "images_height_A": [-2.44, -2.44, -2.6, -2.68, -2.7], "images_eV": [-0.42, -0.03, 1.22, 0.91, 0.74], "images_cell_moment_muB": [0, 0, 0, 0, 0]}, {"minimum_eV": 0.74, "height_A": -2.7, "nearest_neighbours_A": {"Se": [2.5, 2.5, 2.54], "Hf": [2.73]}}, {"hop": "climbed", "top_eV": 1.08, "images_height_A": [-2.7, -2.58, -2.24, -1.98, -1.91, -2.05, -2.16], "images_eV": [0.74, 1.09, 1.02, 1.01, 0.86, 0.08, -0.29], "images_cell_moment_muB": [0, 0, 0, 0, 0, 0, 0]}, {"minimum_eV": -0.29, "height_A": -2.16, "nearest_neighbours_A": {"Se": [2.5, 2.5, 2.5], "Hf": [3.06, 3.07, 3.07]}}], "crosses_this_far_from_the_axis_A": 3.0, "higher_paths_tops_eV": [1.62, 1.74]}, "structures": {"about": "Cartesian positions in Å, from r²SCAN+rVV10, of the guest and of 24 of the sheet's atoms about its way.", "cell": [[15.019, 0.0, 0.0], [-7.51, 13.007, 0.0], [0.0, 0.0, 17.0]], "empty": ["Hf -2.17 1.26 -0.26", "Se -1.81 -1.05 -1.49", "Hf -3.79 4.41 0.06", "Se -1.87 3.17 1.50", "Se -3.93 2.27 -1.70", "Hf 0.00 -2.51 -0.26", "Se 1.81 -3.20 1.50", "Se 0.00 -4.53 -1.70", "Hf 2.18 1.26 -0.26", "Se 3.68 0.04 1.50", "Se 1.81 -1.05 -1.49", "Hf 0.00 4.35 0.00", "Se 1.87 3.17 1.50", "Se 0.00 2.10 -1.49", "Se -1.89 5.42 -1.53", "Se -5.61 -3.24 1.57", "Hf -5.71 1.07 0.06", "Se -3.68 0.04 1.50", "Se -5.64 -1.08 -1.53", "Se -5.62 3.25 1.62", "Hf -1.92 -5.48 0.06", "Hf -3.77 -2.18 0.00", "Se -1.81 -3.20 1.50", "Se -3.75 -4.35 -1.53"], "landing_from_above": ["Hf -1.23 -0.71 1.95", "Hf -1.88 0.96 -0.38", "Se -1.97 -1.14 -2.01", "Hf -3.75 4.30 0.08", "Se -1.80 3.03 1.46", "Se -3.89 2.21 -1.59", "Hf -0.11 -2.11 -0.38", "Se 1.72 -3.07 1.46", "Se -0.03 -4.47 -1.59", "Hf 2.00 1.16 -0.20", "Se 3.63 0.02 1.54", "Se 1.92 -1.04 -1.66", "Hf -0.03 4.32 0.00", "Se 1.83 3.13 1.54", "Se 0.06 2.18 -1.66", "Se -1.90 5.41 -1.51", "Se -5.53 -3.19 1.54", "Hf -5.61 1.10 0.03", "Se -3.66 0.01 1.56", "Se -5.68 -1.05 -1.54", "Se -5.59 3.22 1.67", "Hf -1.85 -5.41 0.04", "Hf -3.68 -2.13 -0.18", "Se -1.83 -3.18 1.56", "Se -3.75 -4.40 -1.54"], "landing_from_below": ["Hf 0.00 0.00 -2.30", "Hf -1.97 1.14 -0.24", "Se -2.10 -1.22 -1.72", "Hf -3.74 4.36 0.04", "Se -1.86 3.13 1.51", "Se -3.82 2.20 -1.65", "Hf 0.00 -2.28 -0.25", "Se 1.78 -3.17 1.51", "Se 0.00 -4.41 -1.65", "Hf 1.97 1.14 -0.25", "Se 3.64 0.05 1.51", "Se 2.10 -1.21 -1.72", "Hf 0.00 4.38 0.04", "Se 1.86 3.13 1.51", "Se 0.00 2.43 -1.72", "Se -1.89 5.47 -1.51", "Se -5.62 -3.24 1.65", "Hf -5.65 1.05 0.04", "Se -3.64 0.05 1.51", "Se -5.68 -1.10 -1.51", "Se -5.61 3.24 1.59", "Hf -1.91 -5.42 0.04", "Hf -3.79 -2.19 0.04", "Se -1.78 -3.17 1.51", "Se -3.79 -4.37 -1.51"], "top_of_the_path": ["Hf -3.59 -0.17 -1.47", "Hf -1.69 2.23 -0.91", "Se -1.09 -0.32 -1.14", "Hf -3.91 4.32 0.14", "Se -1.78 3.20 1.42", "Se -4.18 2.31 -1.77", "Hf 0.16 -2.47 -0.25", "Se 1.82 -3.23 1.51", "Se -0.03 -4.52 -1.62", "Hf 2.05 1.21 -0.55", "Se 3.49 0.01 1.37", "Se 1.99 -1.22 -1.72", "Hf 0.19 4.46 -0.10", "Se 1.86 3.03 1.36", "Se 0.51 2.65 -2.16", "Se -1.94 5.22 -1.54", "Se -5.86 -3.40 1.89", "Hf -5.89 1.08 0.11", "Se -3.68 0.07 1.15", "Se -5.83 -1.31 -1.41", "Se -5.68 3.19 1.70", "Hf -1.92 -5.49 0.16", "Hf -3.99 -2.46 0.48", "Se -1.71 -3.14 1.54", "Se -3.74 -4.23 -1.38"]}, "notes_on_the_results": {"doubts": ["The finer k-mesh moved r²SCAN+rVV10's barrier from 1.34 to 1.79 eV, so it probably depends on the cell's size too."]}, "run_times": ["relaxation with r²SCAN+rVV10 in our DFT code (3 atoms): 8 s on 8 vCPUs (AMD EPYC).", "starting structures, relaxed by the learned potential PET-MAD-S 1.6 (47 atoms): 27 s on 4 vCPUs (AMD EPYC).", "r²SCAN+rVV10 relaxations in our DFT code, with searches for lower electronic states, 35 runs (47 to 48 atoms): 92 to 1,218 s each on 16 vCPUs (AMD EPYC, AMD EPYC 9755, Intel Xeon).", "a search for resting places and paths, by the learned potential PET-MAD-S 1.6 (48 atoms): 707 s on 8 vCPUs (AMD EPYC).", "r²SCAN+rVV10 climbing elastic band in our DFT code, with a search for lower electronic states at its top, 10 runs (48 atoms): 360 to 18,815 s each on 16 vCPUs (AMD EPYC, Intel Xeon).", "single points in our DFT code, with searches for lower electronic states, by r²SCAN+rVV10, rev-vdW-DF2, RPBE, 5 runs (1 to 48 atoms): 75 to 6,290 s each on 16 vCPUs (AMD EPYC, AMD EPYC 9755, Intel Xeon).", "HSE06+rVV10 single point in our DFT code, started from r²SCAN+rVV10's, with searches for lower electronic states, 3 runs (48 atoms): 38 to 77 s each on one H100.", "single points in our DFT code, with searches for lower electronic states, by r²SCAN+rVV10 (47 atoms): 309 s on 16 vCPUs (AMD EPYC 9755).", "HSE06+rVV10 single point in our DFT code, started from r²SCAN+rVV10's, with searches for lower electronic states, 2 runs (1 to 47 atoms): 18 to 49 s each on one H200.", "r²SCAN+rVV10 relaxation of the solid metal in our DFT code (2 atoms): 29 s on 8 vCPUs (AMD EPYC)."]}